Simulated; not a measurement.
{"formula": "BaPt", "space_group": "P6_3/mmc", "property": "phonon spectrum", "method": {"name": "harmonic phonons by finite displacements in r²SCAN", "program": "The DFT code for the forces and phonopy 4.13 for the interpolation, with our own scripts for the force constants and sums", "known_error": "In our tests on crystals that r²SCAN makes metals without moments, the entropy at 298 K was typically 2% from the measured one and at worst 13% too low (13 crystals), the highest optical frequency at Γ, without any longitudinal shift, typically 4% and at worst 14% (14), and the zone's boundary wasn't tested."}, "notes": ["The force constants are from frozen waves at 8 distinct wavevectors, on a superlattice that is at least 10 Å across.", "The electrons are smeared by 0.15 eV, which weakens any anomaly that comes from the Fermi surface.", "The sums over the modes are given whether or not the crystal survives to each temperature, and leave out anharmonicity, thermal expansion and the electrons' part.", "The k-points can move a metal's low modes far: in our tests a denser mesh raised one by half in one metal, and made a large imaginary one real in another.", "An instability that the Fermi surface causes between the calculated wavevectors could be missed, as could a weak one to a uniform strain.", "The Debye temperature is that of a Debye spectrum with the same mean frequency, and can lie far from the usual one, which rests on the sound waves.", "The dispersion's lines are in the reciprocal axes of the conventional cell, and run from Γ up to the wave that doubles the primitive cell. A point with * is interpolated, which is least sure for the lowest branches, and can make a real mode imaginary.", "The values leave out spin–orbit coupling."], "caution": "The crystal's structure or ground state is in some doubt; see the notes after the results.", "structure": {"cell": {"a": 5.082, "c": 5.452}, "sites": [["Ba", "2c", "1/3", "2/3", 0.25], ["Pt", "2a", 0, 0, 0]], "relaxed_in": "r²SCAN", "starting_structure": "a measured one from the Crystallography Open Database"}, "values": {"has_imaginary_modes": false, "highest_frequency_cm-1": 145, "optical_frequencies_at_gamma_cm-1": [53, 66, 66, 89, 89, 97, 97, 101, 141], "frequencies_at_zone_boundary_cm-1": {"M": [31, 41, 59, 62, 62, 68, 77, 80, 80, 110, 113, 145], "A": [41, 41, 41, 41, 81, 81, 101, 101, 101, 101, 105, 105], "L": [48, 48, 51, 51, 76, 76, 95, 95, 95, 95, 120, 120]}, "dispersion_cm-1": {"(ζ, 0, 0)": {"ζ = 0": [0, 0, 0, 53, 66, 66, 89, 89, 97, 97, 101, 141], "ζ = 1/8*": [12, 13, 27, 53, 66, 66, 84, 87, 98, 101, 105, 142], "ζ = 1/4": [23, 25, 51, 54, 65, 67, 76, 84, 92, 106, 114, 143], "ζ = 3/8*": [29, 36, 57, 63, 67, 68, 71, 80, 85, 109, 115, 144], "ζ = 1/2": [31, 41, 59, 62, 62, 68, 77, 80, 80, 110, 113, 145]}, "(ζ, ζ, 0)": {"ζ = 0": [0, 0, 0, 53, 66, 66, 89, 89, 97, 97, 101, 141], "ζ = 1/6*": [25, 32, 55, 57, 64, 68, 77, 81, 90, 105, 117, 144], "ζ = 1/4": [31, 49, 58, 61, 70, 70, 70, 81, 84, 101, 120, 144], "ζ = 1/3*": [32, 60, 60, 64, 64, 67, 74, 74, 93, 93, 121, 144], "ζ = 1/2": [31, 41, 59, 62, 62, 68, 77, 80, 80, 110, 113, 145]}, "(0, 0, ζ)": {"ζ = 0": [0, 0, 0, 53, 66, 66, 89, 89, 97, 97, 101, 141], "ζ = 1/8*": [12, 12, 26, 58, 63, 63, 92, 92, 98, 98, 100, 139], "ζ = 1/4*": [22, 22, 49, 56, 56, 70, 96, 96, 96, 99, 99, 132], "ζ = 3/8*": [32, 32, 49, 49, 68, 87, 90, 100, 100, 101, 101, 120], "ζ = 1/2": [41, 41, 41, 41, 81, 81, 101, 101, 101, 101, 105, 105]}}, "density_of_states": {"bin_width_cm-1": 10, "percent_of_modes": [0, 1, 2, 5, 10, 14, 11, 13, 10, 9, 10, 8, 2, 3, 3]}, "mean_frequency_cm-1": 78, "mean_frequency_by_element_cm-1": {"Ba": 82, "Pt": 75}, "debye_temperature_of_the_mean_frequency_K": 150, "widest_gap_cm-1": 0, "zero_point_energy_meV_per_atom": 14.6, "vibrational_free_energy_meV_per_atom": {"50 K": 12, "100 K": 3, "200 K": -33, "298 K": -80, "600 K": -271, "1000 K": -583}, "vibrational_entropy_J_per_K_mol_atoms": {"50 K": 11.5, "100 K": 25.2, "200 K": 41.5, "298 K": 51.2, "600 K": 68.6, "1000 K": 81.3}, "isochoric_heat_capacity_J_per_K_mol_atoms": {"50 K": 16.5, "100 K": 22.2, "200 K": 24.2, "298 K": 24.6, "600 K": 24.9, "1000 K": 24.9}, "isochoric_specific_heat_at_298_K_J_per_g_K": 0.148, "mean_on_site_force_constant_N_per_m": {"Ba": 59, "Pt": 76}, "rms_displacement_along_one_axis_at_298_K_Å": {"Ba": 0.115, "Pt": 0.11}, "rms_displacement_along_one_axis_at_0_K_Å": {"Ba": 0.042, "Pt": 0.037}, "rms_displacement_by_axis_at_298_K_Å": {"Ba": {"c": 0.124, "perpendicular to c": 0.11}, "Pt": {"c": 0.103, "perpendicular to c": 0.114}}}, "ground_state": {"method": "r²SCAN", "program": "dft", "energy_above_hull_meV_per_atom": 0, "magnetic_order": "none"}, "notes_on_the_results": {"notes": ["The zone's boundary is listed only where a wave doubles the cell. The softest mode there has 99% of its kinetic energy on Pt, and moves the atoms mostly along c. Pt moves furthest.", "The spectrum has no gap wider than 6 cm⁻¹.", "The remaining notes are on the crystal's structure and ground state.", "Learned potentials relaxed some other structures of this formula and put them higher, and DFT didn't calculate them, so one may still be lower."]}, "run_times": {"this_property": ["r²SCAN single point (4 atoms, 12×12×12 k-mesh): 25 s on 4 vCPUs (AMD EPYC).", "r²SCAN single point, 18 runs: from 25 s (4 atoms, 12×12×12 k-mesh) to 2.1 min (16 atoms, 432 k-points) on 16 vCPUs (AMD EPYC), summing to 20 min.", "phonopy, phonon spectrum and thermal properties from given force constants (4 atoms): 1 s on 4 vCPUs (AMD EPYC).", "phonopy, phonon density of states from given force constants (4 atoms): 2 s on 4 vCPUs (AMD EPYC).", "phonopy, phonon dispersion from given force constants (4 atoms): 1 s on 4 vCPUs (AMD EPYC).", "Together these used 5.3 vCPU-hours."]}}